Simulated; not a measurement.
{"step": "CN* → C* + N*", "face": "tetragonal WSi₂(112)", "about": "Part of a network of reactions for the thermal atomic layer deposition of WSi2 on itself. The slab was cut from the crystal at rev-vdW-DF2's lattice (a = 3.226, c = 7.858 Å), and is 8.4 Å thick, with its lowest 57% of atoms held and Si outermost. In rev-vdW-DF2 it had the lowest surface energy of 19 endings of 9 low-index faces that aren't polar, each in its smallest cell, at chemical potentials midway between those of the film's equilibria with its two neighbouring solids. In rev-vdW-DF2's tests of this slab with Cl, CO and an adatom, a finer k-mesh than the energies' moved an energy of adsorption by up to 0.005 eV (0.3%), a wider cell (where the site was the same) by 0.04 eV (2.4%), and more held layers by 0.09 eV (5.5%), where the percentages are of those energies' mean size. Its outer atoms shift off their symmetric places, in patterns that lie within 0.02 eV a cell of one another. The film is taken to be this form of the crystal, though it may grow in another, or be amorphous.", "method": "Plane-wave PAW DFT in our DFT code. rev-vdW-DF2 made the structures and vibrations, from starts that learned potentials proposed, and r²SCAN+rVV10, optB88-vdW and RPBE are single points on those structures. optB88-vdW is close kin to rev-vdW-DF2, so their agreement shows little, and RPBE has no dispersion, so it binds large fragments too weakly. A star marks what is adsorbed. Each fragment is alone in its cell on a clean face, where a film that grows is crowded and rough. Energies are electronic, with no zero-point energy unless they say so. The slab is W24Si60, with its lowest 48 atoms held, in a cell of 1.24 nm² by 22.5 Å, with a dipole correction. Its k-mesh is 2×2 shifted for structures and 3×3 for energies, which are extrapolated from a Gaussian smearing of 0.2 eV. Each energy had a search for lower electronic states. rev-vdW-DF2's also tested for a magnet, and the other methods have spin only where it found one. Wavenumbers are with the slab held still, so by the reduced mass the stretch of a bond to one of its atoms is too low, by up to about half where that atom is much the lighter. Reactants and products are each at their lowest found, and apart, from runs that aren't among those timed here. Atoms count as bonded within 1.22 times the sum of their covalent radii plus 0.1 Å, and hollows of different stacking aren't told apart.", "search": "The learned potential PET-MAD began 18 scans and 40 guesses with the bonds half made, and refined the lowest, which it also tried at 24 other places. Another learned potential climbed from 32 copies of the lowest tops. DFT tried 4 of the lowest paths, and a lower one may exist. Moves between sites and conformers are taken to be faster than the step. One calculator jumped between all these structures, which is the likely cause of any warning on its trajectory's energy.", "known_errors": ["Against 15 barriers of small molecules on Ru, Rh, Ir and NiAl, derived from measurements (three are those of functionals that match molecular beams, one of them RPBE), the mean absolute error was 0.41 eV (46% of the mean size) in rev-vdW-DF2, 0.50 (55%) in r²SCAN+rVV10, 0.35 (39%) in optB88-vdW and 0.16 (18%) in RPBE. On average rev-vdW-DF2 put the 7 from the gas 0.56 eV (77%) too low, the 5 splittings on the surface 0.29 eV (31%) too low and the 3 recombinations 0.28 eV (22%) too high. In rev-vdW-DF2, 29 differences between them of over 0.2 eV (0.87 on average) were 58% off, and 86% had the right sign. So rev-vdW-DF2 missed our pass mark (0.2 eV and 25%, with differences under 50% off and 85% right in sign). RPBE met it. Trends between faces are barely tested. No measured case had a halogen, a precursor or a large ligand, or was on Mo or a silicide.", "A random 162 steps were searched again on PET-MAD alone, about three times as hard and from another seed. In rev-vdW-DF2 its top was over 0.1 eV lower (about 14% of a typical barrier) in 24, and that much higher in 11. Only 10 of the lower ones were converged saddles that lead to the products, and those were at most 0.5 eV lower.", "As a test of the program alone, VASP made r²SCAN+rVV10 single points on the same structures for 1099 steps of smaller fragments without spin. Its barriers differed from our DFT code's by a mean 0.004 eV (0.6% of their mean size), and by at most 0.03."], "outcome": "The top is a saddle that was converged on DFT's forces, with a negative curvature along its mode. DFT relaxations from its two sides gave the structures before and after it. Those could stop at 0.05 eV/Å, so either may be a shelf and no true minimum.", "top_above_the_reactants_eV": {"rev-vdW-DF2": 2.07, "r²SCAN+rVV10": 2.13, "optB88-vdW": 2.12, "RPBE": 2.65, "range": "0.58 eV, 26% of their mean size (0.06 eV without RPBE)"}, "reaction_energy_eV": {"rev-vdW-DF2": -0.27, "r²SCAN+rVV10": -0.22, "optB88-vdW": -0.25, "RPBE": 0.25, "range": "0.52 eV, 210% of their mean size (0.05 eV without RPBE)", "signs": "differ, but only by RPBE's"}, "rates": {"about": "By transition-state theory, at kT/h over the highest in free energy of the top and the two sides, with no tunnelling, diffusion or count of equivalent paths. Where two fragments meet, a constant is per site, and is to be multiplied by both coverages. The adsorbate's atoms vibrate harmonically on a rigid slab, with imaginary modes and those under 50 cm⁻¹ raised to that, which understates the entropy of what is loosely bound.", "°C": [200, 300, 400], "forward": {"rev-vdW-DF2_zero_point_change_to_the_top_eV": -0.05, "rev-vdW-DF2_prefactor_over_the_top_at_300_°C_per_s": "2.0e+11", "log10_rate_constant_per_s": {"rev-vdW-DF2": [-10.2, -6.5, -3.9], "r²SCAN+rVV10": [-10.9, -7.0, -4.3], "optB88-vdW": [-10.8, -6.9, -4.2], "RPBE": [-16.3, -11.5, -8.2], "range": [6.1, 5.0, 4.3], "range_without_RPBE": [0.7, 0.5, 0.4]}}, "backward": {"rev-vdW-DF2_zero_point_change_to_the_top_eV": -0.05, "rev-vdW-DF2_prefactor_over_the_top_at_300_°C_per_s": "1.1e+13", "log10_rate_constant_per_s": {"rev-vdW-DF2": [-11.4, -7.1, -4.0], "r²SCAN+rVV10": [-11.5, -7.2, -4.1], "optB88-vdW": [-11.8, -7.4, -4.3], "RPBE": [-12.0, -7.6, -4.5], "range": [0.6, 0.5, 0.5], "range_without_RPBE": [0.4, 0.3, 0.3]}}}, "in_rev-vdW-DF2": {"apart": {"CN*": "C to 1 Si", "C*": "C to 2 Si and 1 W", "N*": "N to 2 Si and 1 W"}, "along_the_path": {"before": {"eV_against_the_top_on_the_structures_mesh": -0.69, "parting_C1–N2_Å": 1.34, "bonded": "C to 2 Si; N to 3 Si"}, "top": {"eV_against_the_top_on_the_structures_mesh": 0.0, "parting_C1–N2_Å": 2.02, "bonded": "C to 2 Si and 1 W; N to 3 Si"}, "after": {"eV_against_the_top_on_the_structures_mesh": -0.71, "parting_C1–N2_Å": 2.7, "bonded": "C to 2 Si and 1 W; N to 3 Si"}}, "at_the_top": {"bonds_to_the_slab_Å": {"C1–Si(s)": [1.85, 1.85], "C1–W(s)": [2.27], "N2–Si(s)": [1.82, 1.85, 1.87]}, "bader_charge_e": -3.45, "bader_charges_e": {"C1": -1.54, "N2": -1.91}, "work_function_eV": {"clean": 4.63, "with_it": 4.71}, "d_band_centre_of_the_bonded_atoms_when_clean_eV": -0.31, "largest_move_of_a_slab_atom_Å": 0.38, "wavenumbers_cm-1": "328i 401 410 445 555 729", "structure_Å": "C1 0.00 0.00 0.55; N2 -0.15 1.97 0.13; W(s) -0.20 -1.44 -1.19; Si(s) -1.37 0.74 -0.43; Si(s) 1.81 0.00 0.17; Si(s) 0.59 2.45 -1.49; Si(s) -1.53 3.23 0.07"}}, "doubts": ["Some of these results are doubtful; see the notes after them."], "notes_on_the_results": {"doubts": ["C* moves distant atoms of the slab by up to 0.41 Å, so its energy may include a change of the face itself."]}, "run_times": ["a search for a fragment's poses with the learned potential PET-MAD (86 atoms): 171 s on 16 vCPUs (AMD EPYC).", "a search for a step's saddles with the learned potential PET-MAD (86 atoms): 459 s on 16 vCPUs (AMD EPYC).", "rev-vdW-DF2 search for a saddle and its ends in our DFT code, with the learned potential PET-MAD choosing the steps (86 atoms): 953 s on 16 vCPUs (AMD EPYC).", "rev-vdW-DF2 relaxation of a slab in our DFT code (84 atoms): 26 s on 16 vCPUs (AMD EPYC).", "rev-vdW-DF2 single point on a slab in our DFT code, with a search for lower electronic states, 3 runs (84 to 86 atoms): 18 to 573 s each on 16 vCPUs (AMD EPYC, Intel Xeon).", "r²SCAN+rVV10 single point on a slab in our DFT code, with a search for lower electronic states, 2 runs (84 to 86 atoms): 68 to 129 s each on 16 vCPUs (AMD EPYC, Intel Xeon).", "optB88-vdW single point on a slab in our DFT code, with a search for lower electronic states, 2 runs (84 to 86 atoms): 23 to 54 s each on 16 vCPUs (AMD EPYC, Intel Xeon).", "RPBE single point on a slab in our DFT code, with a search for lower electronic states, 2 runs (84 to 86 atoms): 18 to 25 s each on 16 vCPUs (AMD EPYC).", "searches for saddles and their ends with a learned potential, and not DFT (86 atoms): 6 s on one shared H100.", "rev-vdW-DF2 force constants of an adsorbate by finite differences in our DFT code (86 atoms): 185 s on 16 vCPUs (Intel Xeon)."]}